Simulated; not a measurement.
{"series": "A molecule breaks one of a surface atom's bonds (the etchant: HBr; the proton's relay: none; the atom's end groups: (OH); the atom's bonds to the solid: 3; the kind of bond: an end group's)", "what_changes": "the surface and its site", "about": "These values are gathered from the members' own records, and the series may have further members that aren't given here. A pair of members is compared in the methods that have both. The methods disagree on it if two put it in opposite orders, each by more than any stated margin, and it's otherwise too close to tell if one is within that margin. Signs are counted likewise. A percentage is null where the mean size is within the margin. Agreement between methods doesn't show that they're right.", "quantities": [{"quantity": "the barrier from the lowest earlier minimum on the surface to the saddle, in eV", "methods_and_checks": ["Plane-wave PAW DFT on slabs in VASP 6.6.1, with no zero-point terms. A learned potential proposed the structures, r²SCAN+rVV10 converged them, and any other method is a single point on those. Where 17 saddles from the same search were set against experiments, mostly for small molecules on silicon and metals, r²SCAN+rVV10's energy from the gas was off by 0.38 eV on average (70% of their mean size), and too low in 16. Against seven measured activation energies of eliminations from silanes, halodisilanes and germanes in the gas, r²SCAN+rVV10 with zero-point terms was off by 0.18 eV on average (8%), and missed our mark on the changes between like reactions (0.28 eV off, or about 100% of their mean size). On those molecules ωB97M-V (7%) and CCSD(T) (5%) met our marks. The highest step of one atom's removal didn't predict the measured activation energies of eight whole etches of Si and SiO₂, and missed our mark. Three of those, all by halogens or their atoms, had a stage for which no path to a stable product was found, and the other five were off by 0.8 eV on average (about 80%). These checks, and any counts of repeated searches, are from calculations in our DFT code, another code. The quickest 26 of 28 steps that were searched afresh in both codes had the same sort of outcome, though in one a search found only a part of the path. Their r²SCAN+rVV10 barriers and other energies differed by a mean 0.018 eV (under 2%), and by at most 0.05 eV but for two reaction energies (0.13 and 0.28 eV), whose searches probably found different products. The other 2 weren't compared. RPBE has no dispersion term, so can put a state that dispersion binds, as it does a large adsorbed molecule, far too high. The methods' agreement is therefore also counted without it. A value “on a cluster” is a hybrid's on the slab, corrected to the named method on a cluster that is cut from it, and so isn't independent of that hybrid's."], "members": [{"member": "4H-SiC(0001), with one OH on each top Si atom; site 1; (*C)₃Si(OH); bond to OH", "note": "Only a later part of the step has a saddle."}, {"member": "Ge(100)-(2×1), with one OH and one H on each dimer, and every OH on the same side of the row; site 2; (*Ge)₂(*GeH)Ge(OH); bond to OH", "note": "Its own record lists a doubt. Its path starts with one bond already parted, for which no saddle was located. In its adsorbed complex a proton is shared or has passed to a base.", "r²SCAN+rVV10": 0.18, "CCSD(T) on a cluster": 0.25, "HSE06-D3(BJ)": 0.21, "rev-vdW-DF2": 0.14, "RPBE": -0.01, "ωB97M-V on a cluster": 0.24}, {"member": "Si(111), with one OH on each top Si atom; site 1; (*Si)₃Si(OH); bond to OH", "note": "Its own record lists a doubt. Its path starts with one bond already parted, for which no saddle was located. In its adsorbed state a proton is shared or has passed to a base.", "r²SCAN+rVV10": 0.58, "CCSD(T) on a cluster": 0.59, "HSE06-D3(BJ)": 0.58, "rev-vdW-DF2": 0.48, "RPBE": 0.8, "ωB97M-V on a cluster": 0.54}, {"member": "Si₀.₅Ge₀.₅(100), with OH on each dimer's Si and H on its Ge, on alternate sides of the row; site 2; (*Ge)(*GeH)(*Si)Si(OH); bond to OH", "note": "Its own record lists a doubt.", "r²SCAN+rVV10": 0.65, "CCSD(T) on a cluster": 0.77, "HSE06-D3(BJ)": 0.64, "rev-vdW-DF2": 0.57, "RPBE": 0.82, "ωB97M-V on a cluster": 0.66}, {"member": "Si₀.₅Ge₀.₅(100), with OH on each dimer's Si and H on its Ge, on alternate sides of the row; site 4; (*Ge)₂(*GeH)Si(OH); bond to OH", "note": "Its own record lists a doubt.", "r²SCAN+rVV10": 0.63, "CCSD(T) on a cluster": 0.74, "HSE06-D3(BJ)": 0.61, "rev-vdW-DF2": 0.54, "RPBE": 0.78, "ωB97M-V on a cluster": 0.63}, {"member": "Si₀.₅Ge₀.₅(100), with OH on each dimer's Si and H on its Ge, on alternate sides of the row; site 6; (*GeH)(*Si)₂Si(OH); bond to OH", "note": "Its own record lists a doubt.", "r²SCAN+rVV10": 0.65, "CCSD(T) on a cluster": 0.75, "HSE06-D3(BJ)": 0.62, "rev-vdW-DF2": 0.55, "RPBE": 0.75, "ωB97M-V on a cluster": 0.64}], "agreement": {"margin": 0.03, "all methods but CCSD(T) on a cluster and RPBE and ωB97M-V on a cluster": {"on_each_member's_sign": {"agree": 5, "disagree": 0}, "on_each_pair's_order": {"agree": 6, "disagree": 0, "too_close_to_tell": 4}}, "all methods": {"on_each_member's_sign": {"agree": 4, "disagree": 0, "too_close_to_tell": 1}, "on_each_pair's_order": {"agree": 4, "disagree": 1, "too_close_to_tell": 5}}, "HSE06-D3(BJ) against r²SCAN+rVV10": {"on_each_member's_sign": {"agree": 5, "disagree": 0}, "on_each_pair's_order": {"agree": 6, "disagree": 0, "too_close_to_tell": 4}, "mean_difference": -0.006, "mean_absolute_difference_as_percent_of_the_mean_size": 3.3, "mean_absolute_difference_in_changes_between_members_as_percent_of_their_mean_size": 13.9}, "rev-vdW-DF2 against r²SCAN+rVV10": {"on_each_member's_sign": {"agree": 5, "disagree": 0}, "on_each_pair's_order": {"agree": 7, "disagree": 0, "too_close_to_tell": 3}, "mean_difference": -0.082, "mean_absolute_difference_as_percent_of_the_mean_size": 15.2, "mean_absolute_difference_in_changes_between_members_as_percent_of_their_mean_size": 13.9}, "CCSD(T) on a cluster against r²SCAN+rVV10": {"on_each_member's_sign": {"agree": 5, "disagree": 0}, "on_each_pair's_order": {"agree": 7, "disagree": 0, "too_close_to_tell": 3}, "mean_difference": 0.082, "mean_absolute_difference_as_percent_of_the_mean_size": 15.2, "mean_absolute_difference_in_changes_between_members_as_percent_of_their_mean_size": 25.7}, "RPBE against r²SCAN+rVV10": {"on_each_member's_sign": {"agree": 4, "disagree": 0, "too_close_to_tell": 1}, "on_each_pair's_order": {"agree": 4, "disagree": 1, "too_close_to_tell": 5}, "mean_difference": 0.09, "mean_absolute_difference_as_percent_of_the_mean_size": 30.9, "mean_absolute_difference_in_changes_between_members_as_percent_of_their_mean_size": 88.1}, "ωB97M-V on a cluster against r²SCAN+rVV10": {"on_each_member's_sign": {"agree": 5, "disagree": 0}, "on_each_pair's_order": {"agree": 7, "disagree": 0, "too_close_to_tell": 3}, "mean_difference": 0.004, "mean_absolute_difference_as_percent_of_the_mean_size": 4.5, "mean_absolute_difference_in_changes_between_members_as_percent_of_their_mean_size": 21.8}}}, {"quantity": "the largest rise on the whole way from the reactants to the products, any desorption included, in eV", "methods_and_checks": ["Plane-wave PAW DFT on slabs in VASP 6.6.1, with no zero-point terms. A learned potential proposed the structures, r²SCAN+rVV10 converged them, and any other method is a single point on those. Where 17 saddles from the same search were set against experiments, mostly for small molecules on silicon and metals, r²SCAN+rVV10's energy from the gas was off by 0.38 eV on average (70% of their mean size), and too low in 16. Against seven measured activation energies of eliminations from silanes, halodisilanes and germanes in the gas, r²SCAN+rVV10 with zero-point terms was off by 0.18 eV on average (8%), and missed our mark on the changes between like reactions (0.28 eV off, or about 100% of their mean size). On those molecules ωB97M-V (7%) and CCSD(T) (5%) met our marks. The highest step of one atom's removal didn't predict the measured activation energies of eight whole etches of Si and SiO₂, and missed our mark. Three of those, all by halogens or their atoms, had a stage for which no path to a stable product was found, and the other five were off by 0.8 eV on average (about 80%). These checks, and any counts of repeated searches, are from calculations in our DFT code, another code. The quickest 26 of 28 steps that were searched afresh in both codes had the same sort of outcome, though in one a search found only a part of the path. Their r²SCAN+rVV10 barriers and other energies differed by a mean 0.018 eV (under 2%), and by at most 0.05 eV but for two reaction energies (0.13 and 0.28 eV), whose searches probably found different products. The other 2 weren't compared. RPBE has no dispersion term, so can put a state that dispersion binds, as it does a large adsorbed molecule, far too high. The methods' agreement is therefore also counted without it. A value “on a cluster” is a hybrid's on the slab, corrected to the named method on a cluster that is cut from it, and so isn't independent of that hybrid's."], "members": [{"member": "4H-SiC(0001), with one OH on each top Si atom; site 1; (*C)₃Si(OH); bond to OH", "note": "Only a later part of the step has a saddle."}, {"member": "Ge(100)-(2×1), with one OH and one H on each dimer, and every OH on the same side of the row; site 2; (*Ge)₂(*GeH)Ge(OH); bond to OH", "note": "Its own record lists a doubt. Its path starts with one bond already parted, for which no saddle was located. In its adsorbed complex a proton is shared or has passed to a base.", "r²SCAN+rVV10": 0.62, "CCSD(T) on a cluster": 0.54, "HSE06-D3(BJ)": 0.57, "rev-vdW-DF2": 0.57, "RPBE": 0.1, "ωB97M-V on a cluster": 0.57}, {"member": "Si(111), with one OH on each top Si atom; site 1; (*Si)₃Si(OH); bond to OH", "note": "Its own record lists a doubt. Its path starts with one bond already parted, for which no saddle was located. In its adsorbed state a proton is shared or has passed to a base.", "r²SCAN+rVV10": 0.58, "CCSD(T) on a cluster": 0.59, "HSE06-D3(BJ)": 0.58, "rev-vdW-DF2": 0.48, "RPBE": 0.8, "ωB97M-V on a cluster": 0.54}, {"member": "Si₀.₅Ge₀.₅(100), with OH on each dimer's Si and H on its Ge, on alternate sides of the row; site 2; (*Ge)(*GeH)(*Si)Si(OH); bond to OH", "note": "Its own record lists a doubt.", "r²SCAN+rVV10": 0.65, "CCSD(T) on a cluster": 0.77, "HSE06-D3(BJ)": 0.64, "rev-vdW-DF2": 0.57, "RPBE": 0.82, "ωB97M-V on a cluster": 0.66}, {"member": "Si₀.₅Ge₀.₅(100), with OH on each dimer's Si and H on its Ge, on alternate sides of the row; site 4; (*Ge)₂(*GeH)Si(OH); bond to OH", "note": "Its own record lists a doubt.", "r²SCAN+rVV10": 0.63, "CCSD(T) on a cluster": 0.74, "HSE06-D3(BJ)": 0.61, "rev-vdW-DF2": 0.54, "RPBE": 0.78, "ωB97M-V on a cluster": 0.63}, {"member": "Si₀.₅Ge₀.₅(100), with OH on each dimer's Si and H on its Ge, on alternate sides of the row; site 6; (*GeH)(*Si)₂Si(OH); bond to OH", "note": "Its own record lists a doubt.", "r²SCAN+rVV10": 0.65, "CCSD(T) on a cluster": 0.75, "HSE06-D3(BJ)": 0.62, "rev-vdW-DF2": 0.55, "RPBE": 0.75, "ωB97M-V on a cluster": 0.64}], "agreement": {"margin": 0.03, "all methods but CCSD(T) on a cluster and RPBE and ωB97M-V on a cluster": {"on_each_member's_sign": {"agree": 5, "disagree": 0}, "on_each_pair's_order": {"agree": 2, "disagree": 0, "too_close_to_tell": 8}}, "all methods": {"on_each_member's_sign": {"agree": 5, "disagree": 0}, "on_each_pair's_order": {"agree": 0, "disagree": 2, "too_close_to_tell": 8}}, "HSE06-D3(BJ) against r²SCAN+rVV10": {"on_each_member's_sign": {"agree": 5, "disagree": 0}, "on_each_pair's_order": {"agree": 2, "disagree": 0, "too_close_to_tell": 8}, "mean_difference": -0.022, "mean_absolute_difference_as_percent_of_the_mean_size": 3.5, "mean_absolute_difference_in_changes_between_members_as_percent_of_their_mean_size": 70.6}, "rev-vdW-DF2 against r²SCAN+rVV10": {"on_each_member's_sign": {"agree": 5, "disagree": 0}, "on_each_pair's_order": {"agree": 4, "disagree": 0, "too_close_to_tell": 6}, "mean_difference": -0.084, "mean_absolute_difference_as_percent_of_the_mean_size": 13.4, "mean_absolute_difference_in_changes_between_members_as_percent_of_their_mean_size": 70.6}, "CCSD(T) on a cluster against r²SCAN+rVV10": {"on_each_member's_sign": {"agree": 5, "disagree": 0}, "on_each_pair's_order": {"agree": 3, "disagree": 1, "too_close_to_tell": 6}, "mean_difference": 0.052, "mean_absolute_difference_as_percent_of_the_mean_size": 13.4, "mean_absolute_difference_in_changes_between_members_as_percent_of_their_mean_size": 294.1}, "RPBE against r²SCAN+rVV10": {"on_each_member's_sign": {"agree": 5, "disagree": 0}, "on_each_pair's_order": {"agree": 0, "disagree": 2, "too_close_to_tell": 8}, "mean_difference": 0.024, "mean_absolute_difference_as_percent_of_the_mean_size": 37.1, "mean_absolute_difference_in_changes_between_members_as_percent_of_their_mean_size": 911.8}, "ωB97M-V on a cluster against r²SCAN+rVV10": {"on_each_member's_sign": {"agree": 5, "disagree": 0}, "on_each_pair's_order": {"agree": 3, "disagree": 0, "too_close_to_tell": 7}, "mean_difference": -0.018, "mean_absolute_difference_as_percent_of_the_mean_size": 3.5, "mean_absolute_difference_in_changes_between_members_as_percent_of_their_mean_size": 94.1}}}, {"quantity": "the saddle's energy from the gas, in eV", "methods_and_checks": ["Plane-wave PAW DFT on slabs in VASP 6.6.1, with no zero-point terms. A learned potential proposed the structures, r²SCAN+rVV10 converged them, and any other method is a single point on those. Where 17 saddles from the same search were set against experiments, mostly for small molecules on silicon and metals, r²SCAN+rVV10's energy from the gas was off by 0.38 eV on average (70% of their mean size), and too low in 16. Against seven measured activation energies of eliminations from silanes, halodisilanes and germanes in the gas, r²SCAN+rVV10 with zero-point terms was off by 0.18 eV on average (8%), and missed our mark on the changes between like reactions (0.28 eV off, or about 100% of their mean size). On those molecules ωB97M-V (7%) and CCSD(T) (5%) met our marks. The highest step of one atom's removal didn't predict the measured activation energies of eight whole etches of Si and SiO₂, and missed our mark. Three of those, all by halogens or their atoms, had a stage for which no path to a stable product was found, and the other five were off by 0.8 eV on average (about 80%). These checks, and any counts of repeated searches, are from calculations in our DFT code, another code. The quickest 26 of 28 steps that were searched afresh in both codes had the same sort of outcome, though in one a search found only a part of the path. Their r²SCAN+rVV10 barriers and other energies differed by a mean 0.018 eV (under 2%), and by at most 0.05 eV but for two reaction energies (0.13 and 0.28 eV), whose searches probably found different products. The other 2 weren't compared. RPBE has no dispersion term, so can put a state that dispersion binds, as it does a large adsorbed molecule, far too high. The methods' agreement is therefore also counted without it. A value “on a cluster” is a hybrid's on the slab, corrected to the named method on a cluster that is cut from it, and so isn't independent of that hybrid's."], "members": [{"member": "4H-SiC(0001), with one OH on each top Si atom; site 1; (*C)₃Si(OH); bond to OH", "note": "Only a later part of the step has a saddle."}, {"member": "Ge(100)-(2×1), with one OH and one H on each dimer, and every OH on the same side of the row; site 2; (*Ge)₂(*GeH)Ge(OH); bond to OH", "note": "Its own record lists a doubt. Its path starts with one bond already parted, for which no saddle was located. In its adsorbed complex a proton is shared or has passed to a base.", "r²SCAN+rVV10": -0.79, "CCSD(T) on a cluster": -0.54, "HSE06-D3(BJ)": -0.78, "rev-vdW-DF2": -0.87, "RPBE": -0.27, "ωB97M-V on a cluster": -0.67}, {"member": "Si(111), with one OH on each top Si atom; site 1; (*Si)₃Si(OH); bond to OH", "note": "Its own record lists a doubt. Its path starts with one bond already parted, for which no saddle was located. In its adsorbed state a proton is shared or has passed to a base.", "r²SCAN+rVV10": -0.08, "CCSD(T) on a cluster": 0.13, "HSE06-D3(BJ)": -0.08, "rev-vdW-DF2": -0.17, "RPBE": 0.74, "ωB97M-V on a cluster": 0.0}, {"member": "Si₀.₅Ge₀.₅(100), with OH on each dimer's Si and H on its Ge, on alternate sides of the row; site 2; (*Ge)(*GeH)(*Si)Si(OH); bond to OH", "note": "Its own record lists a doubt.", "r²SCAN+rVV10": 0.19, "CCSD(T) on a cluster": 0.36, "HSE06-D3(BJ)": 0.15, "rev-vdW-DF2": 0.1, "RPBE": 0.7, "ωB97M-V on a cluster": 0.25}, {"member": "Si₀.₅Ge₀.₅(100), with OH on each dimer's Si and H on its Ge, on alternate sides of the row; site 4; (*Ge)₂(*GeH)Si(OH); bond to OH", "note": "Its own record lists a doubt.", "r²SCAN+rVV10": 0.19, "CCSD(T) on a cluster": 0.35, "HSE06-D3(BJ)": 0.14, "rev-vdW-DF2": 0.1, "RPBE": 0.69, "ωB97M-V on a cluster": 0.24}, {"member": "Si₀.₅Ge₀.₅(100), with OH on each dimer's Si and H on its Ge, on alternate sides of the row; site 6; (*GeH)(*Si)₂Si(OH); bond to OH", "note": "Its own record lists a doubt.", "r²SCAN+rVV10": 0.19, "CCSD(T) on a cluster": 0.36, "HSE06-D3(BJ)": 0.14, "rev-vdW-DF2": 0.1, "RPBE": 0.67, "ωB97M-V on a cluster": 0.24}], "agreement": {"margin": 0.03, "all methods but CCSD(T) on a cluster and RPBE and ωB97M-V on a cluster": {"on_each_member's_sign": {"agree": 5, "disagree": 0}, "on_each_pair's_order": {"agree": 7, "disagree": 0, "too_close_to_tell": 3}}, "all methods": {"on_each_member's_sign": {"agree": 4, "disagree": 1}, "on_each_pair's_order": {"agree": 4, "disagree": 3, "too_close_to_tell": 3}}, "HSE06-D3(BJ) against r²SCAN+rVV10": {"on_each_member's_sign": {"agree": 5, "disagree": 0}, "on_each_pair's_order": {"agree": 7, "disagree": 0, "too_close_to_tell": 3}, "mean_difference": -0.026, "mean_absolute_difference_as_percent_of_the_mean_size": 10.4, "mean_absolute_difference_in_changes_between_members_as_percent_of_their_mean_size": 7.6}, "rev-vdW-DF2 against r²SCAN+rVV10": {"on_each_member's_sign": {"agree": 5, "disagree": 0}, "on_each_pair's_order": {"agree": 7, "disagree": 0, "too_close_to_tell": 3}, "mean_difference": -0.088, "mean_absolute_difference_as_percent_of_the_mean_size": 30.6, "mean_absolute_difference_in_changes_between_members_as_percent_of_their_mean_size": 0.9}, "CCSD(T) on a cluster against r²SCAN+rVV10": {"on_each_member's_sign": {"agree": 4, "disagree": 1}, "on_each_pair's_order": {"agree": 7, "disagree": 0, "too_close_to_tell": 3}, "mean_difference": 0.192, "mean_absolute_difference_as_percent_of_the_mean_size": 66.7, "mean_absolute_difference_in_changes_between_members_as_percent_of_their_mean_size": 9.9}, "RPBE against r²SCAN+rVV10": {"on_each_member's_sign": {"agree": 4, "disagree": 1}, "on_each_pair's_order": {"agree": 4, "disagree": 3, "too_close_to_tell": 3}, "mean_difference": 0.566, "mean_absolute_difference_as_percent_of_the_mean_size": 196.5, "mean_absolute_difference_in_changes_between_members_as_percent_of_their_mean_size": 31.4}, "ωB97M-V on a cluster against r²SCAN+rVV10": {"on_each_member's_sign": {"agree": 4, "disagree": 0, "too_close_to_tell": 1}, "on_each_pair's_order": {"agree": 7, "disagree": 0, "too_close_to_tell": 3}, "mean_difference": 0.072, "mean_absolute_difference_as_percent_of_the_mean_size": 25.0, "mean_absolute_difference_in_changes_between_members_as_percent_of_their_mean_size": 7.6}}}, {"quantity": "the adsorption energy, in eV", "methods_and_checks": ["Plane-wave PAW DFT on slabs in VASP 6.6.1, with no zero-point terms. A learned potential proposed the structures, r²SCAN+rVV10 converged them, and any other method is a single point on those. Where 17 saddles from the same search were set against experiments, mostly for small molecules on silicon and metals, r²SCAN+rVV10's energy from the gas was off by 0.38 eV on average (70% of their mean size), and too low in 16. Against seven measured activation energies of eliminations from silanes, halodisilanes and germanes in the gas, r²SCAN+rVV10 with zero-point terms was off by 0.18 eV on average (8%), and missed our mark on the changes between like reactions (0.28 eV off, or about 100% of their mean size). On those molecules ωB97M-V (7%) and CCSD(T) (5%) met our marks. The highest step of one atom's removal didn't predict the measured activation energies of eight whole etches of Si and SiO₂, and missed our mark. Three of those, all by halogens or their atoms, had a stage for which no path to a stable product was found, and the other five were off by 0.8 eV on average (about 80%). These checks, and any counts of repeated searches, are from calculations in our DFT code, another code. The quickest 26 of 28 steps that were searched afresh in both codes had the same sort of outcome, though in one a search found only a part of the path. Their r²SCAN+rVV10 barriers and other energies differed by a mean 0.018 eV (under 2%), and by at most 0.05 eV but for two reaction energies (0.13 and 0.28 eV), whose searches probably found different products. The other 2 weren't compared. RPBE has no dispersion term, so can put a state that dispersion binds, as it does a large adsorbed molecule, far too high. The methods' agreement is therefore also counted without it. A value “on a cluster” is a hybrid's on the slab, corrected to the named method on a cluster that is cut from it, and so isn't independent of that hybrid's."], "members": [{"member": "4H-SiC(0001), with one OH on each top Si atom; site 1; (*C)₃Si(OH); bond to OH", "note": "Its own record lists a doubt. Its path starts with one bond already parted, for which no saddle was located.", "r²SCAN+rVV10": -0.32, "HSE06-D3(BJ)": -0.33, "rev-vdW-DF2": -0.28, "RPBE": 0.05, "ωB97M-V on a cluster": -0.27}, {"member": "Ge(100)-(2×1), with one OH and one H on each dimer, and every OH on the same side of the row; site 2; (*Ge)₂(*GeH)Ge(OH); bond to OH", "note": "Its own record lists a doubt. Its path starts with one bond already parted, for which no saddle was located. In its adsorbed complex a proton is shared or has passed to a base.", "r²SCAN+rVV10": -0.97, "CCSD(T) on a cluster": -0.79, "HSE06-D3(BJ)": -0.99, "rev-vdW-DF2": -1.01, "RPBE": -0.25, "ωB97M-V on a cluster": -0.92}, {"member": "Si(111), with one OH on each top Si atom; site 1; (*Si)₃Si(OH); bond to OH", "note": "Its own record lists a doubt. Its path starts with one bond already parted, for which no saddle was located. In its adsorbed state a proton is shared or has passed to a base.", "r²SCAN+rVV10": -0.66, "CCSD(T) on a cluster": -0.46, "HSE06-D3(BJ)": -0.66, "rev-vdW-DF2": -0.65, "RPBE": -0.06, "ωB97M-V on a cluster": -0.54}, {"member": "Si₀.₅Ge₀.₅(100), with OH on each dimer's Si and H on its Ge, on alternate sides of the row; site 2; (*Ge)(*GeH)(*Si)Si(OH); bond to OH", "note": "Its own record lists a doubt.", "r²SCAN+rVV10": -0.47, "CCSD(T) on a cluster": -0.41, "HSE06-D3(BJ)": -0.49, "rev-vdW-DF2": -0.46, "RPBE": -0.12, "ωB97M-V on a cluster": -0.41}, {"member": "Si₀.₅Ge₀.₅(100), with OH on each dimer's Si and H on its Ge, on alternate sides of the row; site 4; (*Ge)₂(*GeH)Si(OH); bond to OH", "note": "Its own record lists a doubt.", "r²SCAN+rVV10": -0.45, "CCSD(T) on a cluster": -0.39, "HSE06-D3(BJ)": -0.47, "rev-vdW-DF2": -0.44, "RPBE": -0.09, "ωB97M-V on a cluster": -0.39}, {"member": "Si₀.₅Ge₀.₅(100), with OH on each dimer's Si and H on its Ge, on alternate sides of the row; site 6; (*GeH)(*Si)₂Si(OH); bond to OH", "note": "Its own record lists a doubt.", "r²SCAN+rVV10": -0.46, "CCSD(T) on a cluster": -0.39, "HSE06-D3(BJ)": -0.48, "rev-vdW-DF2": -0.45, "RPBE": -0.09, "ωB97M-V on a cluster": -0.4}], "agreement": {"margin": 0.03, "all methods but RPBE and ωB97M-V on a cluster and CCSD(T) on a cluster": {"on_each_member's_sign": {"agree": 6, "disagree": 0}, "on_each_pair's_order": {"agree": 12, "disagree": 0, "too_close_to_tell": 3}}, "all methods": {"on_each_member's_sign": {"agree": 5, "disagree": 1}, "on_each_pair's_order": {"agree": 9, "disagree": 1, "too_close_to_tell": 5}}, "HSE06-D3(BJ) against r²SCAN+rVV10": {"on_each_member's_sign": {"agree": 6, "disagree": 0}, "on_each_pair's_order": {"agree": 12, "disagree": 0, "too_close_to_tell": 3}, "mean_difference": -0.015, "mean_absolute_difference_as_percent_of_the_mean_size": 2.7, "mean_absolute_difference_in_changes_between_members_as_percent_of_their_mean_size": 3.3}, "rev-vdW-DF2 against r²SCAN+rVV10": {"on_each_member's_sign": {"agree": 6, "disagree": 0}, "on_each_pair's_order": {"agree": 12, "disagree": 0, "too_close_to_tell": 3}, "mean_difference": 0.00667, "mean_absolute_difference_as_percent_of_the_mean_size": 3.6, "mean_absolute_difference_in_changes_between_members_as_percent_of_their_mean_size": 10.3}, "RPBE against r²SCAN+rVV10": {"on_each_member's_sign": {"agree": 5, "disagree": 1}, "on_each_pair's_order": {"agree": 9, "disagree": 1, "too_close_to_tell": 5}, "mean_difference": 0.462, "mean_absolute_difference_as_percent_of_the_mean_size": 83.2, "mean_absolute_difference_in_changes_between_members_as_percent_of_their_mean_size": 66.1}, "ωB97M-V on a cluster against r²SCAN+rVV10": {"on_each_member's_sign": {"agree": 6, "disagree": 0}, "on_each_pair's_order": {"agree": 12, "disagree": 0, "too_close_to_tell": 3}, "mean_difference": 0.0667, "mean_absolute_difference_as_percent_of_the_mean_size": 12.0, "mean_absolute_difference_in_changes_between_members_as_percent_of_their_mean_size": 9.8}, "CCSD(T) on a cluster against r²SCAN+rVV10": {"on_each_member's_sign": {"agree": 5, "disagree": 0}, "on_each_pair's_order": {"agree": 7, "disagree": 0, "too_close_to_tell": 3}, "mean_difference": 0.114, "mean_absolute_difference_as_percent_of_the_mean_size": 18.9, "mean_absolute_difference_in_changes_between_members_as_percent_of_their_mean_size": 32.3}}}, {"quantity": "the reaction energy, in eV", "methods_and_checks": ["Plane-wave PAW DFT on slabs in VASP 6.6.1, with no zero-point terms. A learned potential proposed the structures, r²SCAN+rVV10 converged them, and any other method is a single point on those. Where 17 saddles from the same search were set against experiments, mostly for small molecules on silicon and metals, r²SCAN+rVV10's energy from the gas was off by 0.38 eV on average (70% of their mean size), and too low in 16. Against seven measured activation energies of eliminations from silanes, halodisilanes and germanes in the gas, r²SCAN+rVV10 with zero-point terms was off by 0.18 eV on average (8%), and missed our mark on the changes between like reactions (0.28 eV off, or about 100% of their mean size). On those molecules ωB97M-V (7%) and CCSD(T) (5%) met our marks. The highest step of one atom's removal didn't predict the measured activation energies of eight whole etches of Si and SiO₂, and missed our mark. Three of those, all by halogens or their atoms, had a stage for which no path to a stable product was found, and the other five were off by 0.8 eV on average (about 80%). These checks, and any counts of repeated searches, are from calculations in our DFT code, another code. The quickest 26 of 28 steps that were searched afresh in both codes had the same sort of outcome, though in one a search found only a part of the path. Their r²SCAN+rVV10 barriers and other energies differed by a mean 0.018 eV (under 2%), and by at most 0.05 eV but for two reaction energies (0.13 and 0.28 eV), whose searches probably found different products. The other 2 weren't compared. RPBE has no dispersion term, so can put a state that dispersion binds, as it does a large adsorbed molecule, far too high. The methods' agreement is therefore also counted without it. A value “on a cluster” is a hybrid's on the slab, corrected to the named method on a cluster that is cut from it, and so isn't independent of that hybrid's."], "members": [{"member": "4H-SiC(0001), with one OH on each top Si atom; site 1; (*C)₃Si(OH); bond to OH", "note": "Its own record lists a doubt.", "r²SCAN+rVV10": 0.52, "HSE06-D3(BJ)": 0.32, "rev-vdW-DF2": 0.45, "RPBE": 0.67, "ωB97M-V on a cluster": 0.44}, {"member": "Ge(100)-(2×1), with one OH and one H on each dimer, and every OH on the same side of the row; site 2; (*Ge)₂(*GeH)Ge(OH); bond to OH", "note": "Its own record lists a doubt. In its adsorbed complex a proton is shared or has passed to a base.", "r²SCAN+rVV10": -0.81, "CCSD(T) on a cluster": -0.83, "HSE06-D3(BJ)": -0.93, "rev-vdW-DF2": -0.84, "RPBE": -0.75, "ωB97M-V on a cluster": -0.84}, {"member": "Si(111), with one OH on each top Si atom; site 1; (*Si)₃Si(OH); bond to OH", "note": "Its own record lists a doubt. In its adsorbed state a proton is shared or has passed to a base.", "r²SCAN+rVV10": -0.29, "CCSD(T) on a cluster": -0.34, "HSE06-D3(BJ)": -0.44, "rev-vdW-DF2": -0.33, "RPBE": -0.18, "ωB97M-V on a cluster": -0.34}, {"member": "Si₀.₅Ge₀.₅(100), with OH on each dimer's Si and H on its Ge, on alternate sides of the row; site 2; (*Ge)(*GeH)(*Si)Si(OH); bond to OH", "note": "Its own record lists a doubt.", "r²SCAN+rVV10": -0.3, "CCSD(T) on a cluster": -0.35, "HSE06-D3(BJ)": -0.45, "rev-vdW-DF2": -0.35, "RPBE": -0.29, "ωB97M-V on a cluster": -0.35}, {"member": "Si₀.₅Ge₀.₅(100), with OH on each dimer's Si and H on its Ge, on alternate sides of the row; site 4; (*Ge)₂(*GeH)Si(OH); bond to OH", "note": "Its own record lists a doubt.", "r²SCAN+rVV10": -0.28, "CCSD(T) on a cluster": -0.32, "HSE06-D3(BJ)": -0.43, "rev-vdW-DF2": -0.33, "RPBE": -0.28, "ωB97M-V on a cluster": -0.32}, {"member": "Si₀.₅Ge₀.₅(100), with OH on each dimer's Si and H on its Ge, on alternate sides of the row; site 6; (*GeH)(*Si)₂Si(OH); bond to OH", "note": "Its own record lists a doubt.", "r²SCAN+rVV10": -0.31, "CCSD(T) on a cluster": -0.36, "HSE06-D3(BJ)": -0.46, "rev-vdW-DF2": -0.35, "RPBE": -0.28, "ωB97M-V on a cluster": -0.36}], "agreement": {"margin": 0.03, "all methods but RPBE and ωB97M-V on a cluster and CCSD(T) on a cluster": {"on_each_member's_sign": {"agree": 6, "disagree": 0}, "on_each_pair's_order": {"agree": 9, "disagree": 0, "too_close_to_tell": 6}}, "all methods": {"on_each_member's_sign": {"agree": 6, "disagree": 0}, "on_each_pair's_order": {"agree": 9, "disagree": 0, "too_close_to_tell": 6}}, "HSE06-D3(BJ) against r²SCAN+rVV10": {"on_each_member's_sign": {"agree": 6, "disagree": 0}, "on_each_pair's_order": {"agree": 9, "disagree": 0, "too_close_to_tell": 6}, "mean_difference": -0.153, "mean_absolute_difference_as_percent_of_the_mean_size": 36.7, "mean_absolute_difference_in_changes_between_members_as_percent_of_their_mean_size": 5.9}, "rev-vdW-DF2 against r²SCAN+rVV10": {"on_each_member's_sign": {"agree": 6, "disagree": 0}, "on_each_pair's_order": {"agree": 9, "disagree": 0, "too_close_to_tell": 6}, "mean_difference": -0.0467, "mean_absolute_difference_as_percent_of_the_mean_size": 11.2, "mean_absolute_difference_in_changes_between_members_as_percent_of_their_mean_size": 3.6}, "RPBE against r²SCAN+rVV10": {"on_each_member's_sign": {"agree": 6, "disagree": 0}, "on_each_pair's_order": {"agree": 9, "disagree": 0, "too_close_to_tell": 6}, "mean_difference": 0.06, "mean_absolute_difference_as_percent_of_the_mean_size": 14.3, "mean_absolute_difference_in_changes_between_members_as_percent_of_their_mean_size": 16.0}, "ωB97M-V on a cluster against r²SCAN+rVV10": {"on_each_member's_sign": {"agree": 6, "disagree": 0}, "on_each_pair's_order": {"agree": 9, "disagree": 0, "too_close_to_tell": 6}, "mean_difference": -0.05, "mean_absolute_difference_as_percent_of_the_mean_size": 12.0, "mean_absolute_difference_in_changes_between_members_as_percent_of_their_mean_size": 4.1}, "CCSD(T) on a cluster against r²SCAN+rVV10": {"on_each_member's_sign": {"agree": 5, "disagree": 0}, "on_each_pair's_order": {"agree": 4, "disagree": 0, "too_close_to_tell": 6}, "mean_difference": -0.042, "mean_absolute_difference_as_percent_of_the_mean_size": 10.6, "mean_absolute_difference_in_changes_between_members_as_percent_of_their_mean_size": 6.5}}}]}